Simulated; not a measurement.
{"formula": "Sr6Bi3O", "space_group": "Cmc2_1", "property": "band gap", "method": {"name": "HSE06, without phonons or spin–orbit coupling, but for the values that name the coupling", "program": "dft", "known_error": "In our tests HSE06 closed several narrow gaps, of up to 0.3 eV, and an optical one of 0.75 eV. A zero can also be false where the real crystal has a lower symmetry."}, "notes": ["The calculation keeps the crystal's symmetry, so it could miss a gap that needs orbitals or charges to order, or atoms to pair."], "structure": {"cell": {"a": 12.804, "b": 15.92, "c": 7.674}, "sites": [["Sr", "4a", 0, 0.052, 0], ["Sr", "4a", 0, 0.2162, 0.4246], ["Sr", "8b", 0.1457, 0.2583, 0.9784], ["Sr", "8b", 0.1576, 0.4828, 0.4338], ["Bi", "4a", 0, 0.3809, 0.7122], ["Bi", "8b", 0.1777, 0.1062, 0.6637], ["O", "4a", 0, 0.1911, 0.1171]], "relaxed_in": "r²SCAN+rVV10", "starting_structure": "a calculated one from the Alexandria database"}, "values": {"band_gap_eV": 0.0, "band_gap_with_spin_orbit_eV": 0.0}, "ground_state": {"method": "r²SCAN+rVV10", "program": "dft", "energy_above_hull_meV_per_atom": 147, "band_gap_eV": 0.0, "band_gap_with_spin_orbit_eV": 0.0, "magnetic_order": "none"}, "notes_on_the_results": {"notes": ["When HSE06 is made self-consistent with spin–orbit coupling, there is still no gap."]}, "run_times": {"this_property": ["HSE06 single point with band energies (20 atoms, 16 k-points, bands at 3 k-points): 51 s on 32 vCPUs (AMD EPYC).", "r²SCAN+SOC single point with band energies (20 atoms, 48 k-points, with a search for the band edges over many further k-points): 60 s on 16 vCPUs (AMD EPYC).", "HSE06+SOC single point with band energies (20 atoms, 16 k-points, bands at 2 k-points): 3.8 h on 8 vCPUs (AMD EPYC).", "r²SCAN single point (20 atoms, 16 k-points): 52 s on 4 vCPUs (AMD EPYC).", "r²SCAN single point (20 atoms, 120 k-points): 32 s on 16 vCPUs (AMD EPYC).", "r²SCAN single point with band energies (20 atoms, 54 k-points, bands at 70 k-points): 57 s on 16 vCPUs (AMD EPYC).", "Together these used 32 vCPU-hours."]}}